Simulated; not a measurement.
{"formula": "SrMg6Cu6", "space_group": "Immm", "property": "orbital make-up of the electronic states", "method": {"name": "r²SCAN, with Löwdin's projections of the states", "program": "our DFT code", "known_error": "In our tests on 61 crystals, our DFT code and VASP agreed within 0.05 eV on a centre and 1 point on a share nine times in ten, but another choice of orbitals often changes a share by 10 to 60% of itself, and typically moves a centre by 0.1 eV, or by 0.3 for an early metal's d and 0.7 for a metal's p."}, "notes": ["Our DFT code projects the states on free atoms' orbitals, made orthogonal by Löwdin's method, and our own script averages over energy, so counts and shares are approximate.", "A shell's centre is the mean energy of the middle 80% of its filled states, over all its element's atoms, and its marks are the means around their 10% and 90% points. Its count includes its share of the bonds, so a formally empty shell has one too.", "Energies are from the Fermi level, and states are counted down to −12 eV. A shell may have gaps between its marks, so its centre is a mean and needn't be a level. Weight in a distant band can pull a mark far out, and the centre too.", "Densities of states are of both spins, and are converged to about 5%, except beside narrow peaks and in dips. Those at the Fermi level are averaged over about 0.1 eV, so beside a steep edge they take in its tail.", "The empty d shell of Sr is projected on for the shares, and not for the counts.", "The d shell of Sr is wide enough to take in part of the neighbours' states, so its weight at the Fermi level can be too high."], "caution": "Some of these results are doubtful; see the notes after them.", "values": {"filled_shells": {"Cu 3d": {"electrons_per_atom": 9.8, "centre_eV": -3.05, "lower_mark_eV": -3.8, "upper_mark_eV": -2.3}}, "states_at_the_fermi_level_per_eV_per_atom": 0.42, "mean_states_per_eV_per_atom_in_ranges_from_the_fermi_level": {"−1.5 to 0 eV": 0.38, "−0.3 to 0 eV": 0.42, "0 to 0.3 eV": 0.41, "0 to 1.5 eV": 0.36}, "shares_at_the_fermi_level_percent": {"Sr 4d": 22, "Cu 3d": 9, "the rest": 69}, "states_at_the_fermi_level_per_eV_per_atom_of_its_element": {"Sr 4d": 1.18, "Cu 3d": 0.085}}, "structure": {"cell": {"a": 5.198, "b": 9.242, "c": 9.312}, "sites": [["Sr", "2a", 0, 0, 0], ["Mg", "4g", 0, 0.3404, 0], ["Mg", "4i", 0, 0, 0.3503], ["Mg", "4j", 0.5, 0, 0.1975], ["Cu", "4h", 0, 0.2672, 0.5], ["Cu", "8k", 0.25, 0.25, 0.25]], "relaxed_in": "r²SCAN", "starting_structure": "a calculated one from the Alexandria database"}, "ground_state": {"method": "r²SCAN", "program": "our DFT code", "energy_above_hull_meV_per_atom": 74, "magnetic_order": "none"}, "notes_on_the_results": {"notes": ["Within 1.5 eV of the Fermi level the density of states, per eV and atom and averaged over about 0.1 eV, is highest (0.46) at +0.75 eV. Within 1.5 eV of the Fermi level it is lowest (0.24) at +1.40 eV.", "The rest of the states lies in shells that aren't named, such as most elements' outer s, or in no orbital, as between the atoms. At the Fermi level it is so large that the named shells are a poor description. Most metals' empty p shells aren't projected on, so their neighbours' counts and shares take in part of that weight."]}, "run_times": {"this_property": ["Our DFT code, r²SCAN single point with density of states, 2 runs (13 atoms, 8×8×8 k-mesh, 15×15×15 k-mesh for the density of states): 41 to 50 s each on 16 vCPUs (AMD EPYC).", "Of these, the runs added for the analysis of the shells (methods run: r²SCAN) used 13 vCPU-minutes.", "Of these, the runs added for the analysis of the Fermi level (methods run: r²SCAN) used 11 vCPU-minutes.", "A calculation may also rest on runs that weren't added for it."]}}